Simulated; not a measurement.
{"material": "amorphous SiO₂/largely crystalline HfO₂ with an oxide layer of 50% Pa and 50% Ta, at 3.6×10¹⁴ cations/cm²", "family": "thinner and thicker dipole layers between amorphous silica and largely crystalline hafnia", "design": {"dopant": "Ta", "codopant": "Pa", "share": 50, "cations": 4}, "added_cations_1e14_per_cm2": {"Pa": 1.81, "Ta": 1.81}, "method": "Learned potentials made this structure. NEP89 quenched the two films, and PET-MAD relaxed them, and then, with every mass set to 25 u, melted the middle of the stack at 5000 K, held it at 3200 K for 4.5 ps, cooled it to 1400 K in 9 ps and then to 100 K, and relaxed it. r²SCAN at 500 eV (PAW, Γ point, dipole correction) then relaxed it for up to 12 steps, towards 0.12 eV/Å. Atoms tagged 0 stayed where the potentials put them, and those tagged 2 moved as one body. The undoped stacks' and crystalline oxides' values were calculated beforehand in the DFT code, with the same PAW files. A threshold shift is the vacuum step of a blank, which is the same stack with a layer of HfO₂, less this stack's. The blank's layer has as many cations as this one. What HSE06 adds to the blank is taken from a blank with eight. No cell was tested for whether bonds still join the silica to the hafnia.", "check_against_measurements": "At this dose the method failed its check. With La, Al and Y, mean shifts from the blank were 0.165 V off, where predicting no shift gives 0.166, though the three came out in the measured order. From the stack with no layer, which wasn't the check's zero, they were 0.05 V off. The measured values were interpolated or scaled from other doses, and the other elements and quantities are unchecked at this one. No measured shift was compared for Pa. Measured with Ta alone, in other stacks: about +0.1 V from a cap of unknown dose (Sato et al., VLSI Symposium 2008).", "limits": "There is no silicon channel, gate metal or fixed charge, and the layer was put at the interface by hand. The potentials have no explicit long-range electrostatics. PET-MAD's energies favour large dipoles more than r²SCAN's do, so it probably exaggerates differences between layers. The slab's free faces can set its gap. The melt's height is fixed by an assumed volume for each oxide, which the added thickness mostly repeats.", "note": "This is one small glass. Its step scatters from glass to glass by 0.6 to 1.2 V, depending on the layer, so only the mean of many is a prediction. A state's shares are as the DFT code divides it among the atoms, and another division would give other shares.", "zero_of_the_shifts": "The blank only adds HfO₂ to HfO₂, which should shift nothing, yet its vacuum step lies 0.21 ± 0.05 V from that of the stack with no layer, for an unknown cause. So the zero of these shifts is unsure by about that much, and those from the blank were mostly more negative than the measured ones.", "threshold_shift_of_all_cells_V": {"mean": -0.216, "standard_error": 0.064, "cells": 125, "mean_from_the_stack_with_no_layer": -0.003}, "r2SCAN": {"vacuum_step_hafnia_less_silica_eV": -2.291, "slab_gap_eV": 2.946, "highest_filled_state_shares": {"Si": 0.03, "O": 0.96, "Hf": 0.01, "Pa": 0.0, "Ta": 0.0}, "lowest_empty_state_shares": {"Si": 0.0, "O": 0.1, "Hf": 0.01, "Pa": 0.89, "Ta": 0.0}, "threshold_shift_V": 0.318, "largest_force_left_eV_per_angstrom": 0.105, "dopants": {"Pa": {"effective_coordination_number": 5.51, "oxygen_bond_angstrom": 2.196, "share_of_its_oxygens_on_Si": 0.23, "share_of_its_oxygens_on_Hf": 0.85}, "Ta": {"effective_coordination_number": 5.2, "oxygen_bond_angstrom": 1.95, "share_of_its_oxygens_on_Si": 0.36, "share_of_its_oxygens_on_Hf": 0.64}}, "Si_O_Si_bridges": 39, "oxygens_on_one_Si": 18, "O_O_bonds": 0}, "structure_from_the_learned_potentials": {"cell_angstrom": [10.5, 10.5, 28.0], "elements": "Si O O O O O Si Si Si O O Si O O O O Si O Si O O Si Si O O O Si O O Si O O Si Si O Si O Si O O Si Si Si O O O O O Si O O O O O O O O O Si O O O Si O Si O Si O O O Si O Hf Hf Hf O O O O O O O O O O O O Hf Hf Hf O O Hf Hf Hf O Hf Hf O Hf Hf O O O O O Hf O O O Hf Hf O Hf O O O Hf O Hf O O O O O O O O Hf O O O O O O Hf Hf Hf O Hf O O O O O Pa O O O Pa Ta O O Ta O O O O", "tags": "11100010111010010101100000010100011110001100100101010010101101101001010122221122211221111112112221212121112211112111221221111222221221212221112211111111111111", "positions_angstrom": [[9.389, 4.865, 11.293], [9.018, 5.214, 9.749], [4.024, 0.316, 9.284], [1.648, 9.165, 5.524], [3.771, 7.743, 5.146], [7.476, 1.032, 5.787], [9.567, 0.71, 13.471], [8.667, 5.42, 8.2], [0.711, 8.012, 15.794], [2.372, 1.124, 15.528], [2.884, 2.772, 13.844], [5.131, 8.196, 5.933], [10.414, 8.367, 10.669], [7.151, 5.95, 8.08], [3.136, 3.356, 7.089], [5.447, 1.549, 13.074], [9.757, 3.975, 6.178], [8.097, 4.215, 11.991], [4.71, 3.02, 7.061], [4.609, 7.661, 13.477], [2.141, 4.106, 9.349], [0.182, 9.459, 6.14], [2.316, 7.725, 5.842], [6.136, 0.165, 7.809], [9.752, 8.157, 5.803], [8.655, 4.036, 7.366], [6.038, 0.501, 6.25], [2.032, 9.897, 10.688], [9.465, 2.635, 5.373], [1.692, 4.647, 10.8], [4.958, 1.707, 6.123], [1.26, 6.576, 5.423], [10.224, 6.617, 5.988], [3.586, 9.615, 10.302], [1.328, 7.065, 17.059], [3.39, 4.314, 13.478], [1.677, 7.808, 12.522], [5.891, 5.716, 7.091], [1.317, 1.88, 8.391], [0.708, 3.971, 6.895], [5.417, 1.108, 8.985], [1.819, 1.504, 14.028], [0.189, 0.71, 8.55], [9.818, 6.382, 7.559], [5.014, 4.174, 13.644], [0.458, 9.828, 7.716], [9.933, 0.17, 5.424], [2.766, 5.241, 14.648], [9.016, 1.282, 6.14], [0.251, 1.848, 13.797], [6.062, 6.858, 5.917], [10.285, 0.454, 10.072], [9.345, 1.273, 7.761], [4.539, 5.926, 7.983], [3.673, 8.062, 9.72], [2.402, 7.455, 7.452], [9.89, 6.224, 12.083], [9.585, 5.311, 5.25], [0.441, 9.843, 11.047], [2.838, 4.53, 11.961], [4.741, 8.423, 7.504], [4.51, 9.776, 11.638], [0.603, 7.162, 11.514], [5.104, 2.772, 8.606], [6.196, 7.828, 13.666], [5.697, 9.625, 5.427], [1.774, 3.389, 7.96], [0.274, 3.952, 11.244], [5.662, 4.224, 6.492], [4.346, 5.139, 17.106], [3.788, 7.325, 8.259], [6.355, 0.979, 10.315], [4.351, 4.569, 22.414], [7.851, 9.822, 22.432], [6.1, 1.905, 21.317], [7.851, 0.79, 21.04], [9.513, 9.745, 18.92], [4.551, 10.36, 17.75], [6.102, 8.527, 22.802], [4.352, 3.316, 20.829], [7.854, 8.571, 20.847], [6.543, 8.038, 15.255], [9.644, 7.282, 19.246], [6.098, 5.717, 22.847], [6.097, 0.471, 22.853], [0.727, 1.656, 17.462], [2.272, 9.79, 18.558], [4.089, 8.672, 18.768], [3.072, 8.94, 13.407], [2.413, 5.395, 16.61], [9.416, 4.558, 18.32], [4.351, 0.789, 21.032], [6.027, 6.297, 17.124], [0.624, 3.398, 18.559], [4.35, 9.824, 22.429], [0.85, 0.79, 21.033], [0.85, 4.571, 22.42], [7.75, 3.296, 18.749], [4.353, 8.569, 20.846], [7.021, 4.669, 13.611], [7.849, 4.569, 22.418], [1.976, 8.566, 15.033], [2.6, 0.473, 22.85], [6.035, 2.267, 19.172], [0.728, 4.267, 16.544], [8.161, 1.023, 12.667], [2.602, 7.159, 21.326], [9.597, 3.277, 22.793], [9.479, 2.117, 19.244], [0.084, 9.146, 16.795], [4.418, 3.57, 18.565], [0.81, 8.413, 18.706], [9.604, 8.53, 22.803], [5.765, 9.651, 16.21], [8.88, 4.234, 14.513], [9.191, 0.231, 14.982], [7.851, 6.045, 21.034], [9.6, 1.908, 21.321], [10.129, 7.018, 15.144], [9.602, 7.16, 21.328], [2.602, 5.718, 22.847], [2.756, 2.105, 19.173], [4.375, 10.08, 14.801], [7.986, 7.02, 17.406], [8.281, 2.46, 16.968], [2.602, 3.278, 22.785], [0.846, 3.317, 20.836], [9.602, 0.473, 22.854], [2.601, 1.906, 21.316], [7.85, 3.318, 20.832], [6.24, 1.026, 15.72], [9.6, 5.718, 22.848], [0.852, 6.042, 21.033], [2.592, 7.386, 19.252], [0.851, 8.568, 20.846], [4.568, 1.588, 14.909], [0.85, 9.824, 22.428], [6.101, 7.16, 21.326], [6.099, 3.275, 22.786], [2.74, 0.984, 17.525], [6.322, 4.77, 18.516], [7.439, 9.718, 17.521], [4.352, 6.042, 21.029], [2.601, 8.53, 22.8], [2.399, 0.343, 13.12], [9.228, 5.28, 16.137], [6.15, 7.709, 19.15], [6.975, 6.52, 13.144], [4.125, 2.458, 16.888], [9.265, 0.642, 17.088], [8.054, 8.368, 18.77], [6.765, 9.16, 12.878], [6.944, 5.248, 15.686], [6.415, 0.357, 12.113], [10.36, 10.142, 12.536], [1.438, 6.21, 10.499], [2.399, 4.46, 18.479], [4.662, 7.854, 17.047]]}, "structure_after_r2SCAN": {"cell_angstrom": [10.5, 10.5, 28.0], "elements": "Si O O O O O Si Si Si O O Si O O O O Si O Si O O Si Si O O O Si O O Si O O Si Si O Si O Si O O Si Si Si O O O O O Si O O O O O O O O O Si O O O Si O Si O Si O O O Si O Hf Hf Hf O O O O O O O O O O O O Hf Hf Hf O O Hf Hf Hf O Hf Hf O Hf Hf O O O O O Hf O O O Hf Hf O Hf O O O Hf O Hf O O O O O O O O Hf O O O O O O Hf Hf Hf O Hf O O O O O Pa O O O Pa Ta O O Ta O O O O", "tags": "11100010111010010101100000010100011110001100100101010010101101101001010122221122211221111112112221212121112211112111221221111222221221212221112211111111111111", "positions_angstrom": [[9.287, 4.815, 11.285], [8.99, 5.19, 9.742], [3.978, 0.306, 9.258], [1.648, 9.165, 5.524], [3.771, 7.743, 5.146], [7.476, 1.032, 5.787], [9.469, 0.651, 13.426], [8.667, 5.42, 8.2], [0.5, 8.034, 15.73], [2.154, 1.065, 15.477], [2.711, 2.824, 13.902], [5.131, 8.196, 5.933], [10.309, 8.354, 10.628], [7.151, 5.95, 8.08], [3.136, 3.356, 7.089], [5.363, 1.536, 13.069], [9.757, 3.975, 6.178], [7.974, 4.158, 11.942], [4.71, 3.02, 7.061], [4.367, 7.64, 13.372], [2.093, 4.108, 9.36], [0.182, 9.459, 6.14], [2.316, 7.725, 5.842], [6.136, 0.165, 7.809], [9.752, 8.157, 5.803], [8.655, 4.036, 7.366], [6.038, 0.501, 6.25], [2.028, 9.771, 10.789], [9.465, 2.635, 5.373], [1.589, 4.638, 10.794], [4.958, 1.707, 6.123], [1.26, 6.576, 5.423], [10.224, 6.617, 5.988], [3.57, 9.597, 10.276], [1.127, 7.084, 16.985], [3.25, 4.338, 13.483], [1.469, 7.757, 12.541], [5.891, 5.716, 7.091], [1.317, 1.88, 8.391], [0.708, 3.971, 6.895], [5.388, 1.1, 8.973], [1.673, 1.533, 13.979], [0.189, 0.71, 8.55], [9.818, 6.382, 7.559], [4.866, 4.169, 13.63], [0.458, 9.828, 7.716], [9.933, 0.17, 5.424], [2.611, 5.287, 14.632], [9.016, 1.282, 6.14], [0.114, 1.836, 13.689], [6.062, 6.858, 5.917], [10.337, 0.452, 10.085], [9.345, 1.273, 7.761], [4.539, 5.926, 7.983], [3.678, 8.047, 9.724], [2.402, 7.455, 7.452], [9.728, 6.197, 12.062], [9.585, 5.311, 5.25], [0.403, 9.791, 11.047], [2.726, 4.538, 11.962], [4.741, 8.423, 7.504], [4.502, 9.785, 11.605], [0.438, 7.125, 11.49], [5.104, 2.772, 8.606], [5.949, 7.754, 13.642], [5.697, 9.625, 5.427], [1.774, 3.389, 7.96], [0.188, 3.926, 11.263], [5.662, 4.224, 6.492], [4.157, 5.05, 17.012], [3.788, 7.325, 8.259], [6.285, 0.956, 10.326], [4.118, 4.522, 22.351], [7.618, 9.775, 22.369], [5.868, 1.858, 21.254], [7.618, 0.743, 20.977], [9.269, 9.696, 18.867], [4.33, 10.282, 17.698], [5.87, 8.48, 22.738], [4.119, 3.269, 20.766], [7.622, 8.524, 20.784], [6.196, 7.835, 15.274], [9.427, 7.236, 19.184], [5.866, 5.67, 22.784], [5.865, 0.424, 22.79], [0.514, 1.636, 17.389], [2.049, 9.754, 18.525], [3.842, 8.608, 18.717], [2.858, 8.946, 13.334], [2.226, 5.41, 16.588], [9.199, 4.512, 18.259], [4.118, 0.742, 20.969], [5.802, 6.243, 16.989], [0.433, 3.354, 18.498], [4.118, 9.777, 22.366], [0.618, 0.743, 20.97], [0.618, 4.524, 22.356], [7.522, 3.26, 18.688], [4.12, 8.522, 20.783], [6.874, 4.619, 13.544], [7.616, 4.522, 22.355], [1.744, 8.632, 14.968], [2.368, 0.426, 22.787], [5.821, 2.212, 19.117], [0.536, 4.293, 16.514], [8.072, 0.926, 12.633], [2.37, 7.112, 21.263], [9.364, 3.23, 22.73], [9.265, 2.064, 19.175], [-0.106, 9.163, 16.76], [4.212, 3.514, 18.486], [0.582, 8.386, 18.65], [9.371, 8.483, 22.74], [5.525, 9.573, 16.183], [8.768, 4.274, 14.437], [9.12, 0.214, 14.962], [7.619, 5.998, 20.971], [9.367, 1.861, 21.258], [9.888, 7.039, 15.133], [9.37, 7.114, 21.264], [2.37, 5.671, 22.784], [2.509, 2.064, 19.107], [4.167, 9.988, 14.773], [7.776, 6.915, 17.353], [8.064, 2.389, 16.922], [2.369, 3.231, 22.722], [0.613, 3.27, 20.772], [9.369, 0.426, 22.791], [2.368, 1.86, 21.253], [7.618, 3.271, 20.769], [6.015, 0.93, 15.698], [9.368, 5.671, 22.784], [0.62, 5.995, 20.97], [2.343, 7.33, 19.189], [0.618, 8.521, 20.782], [4.368, 1.495, 14.839], [0.618, 9.777, 22.365], [5.869, 7.113, 21.263], [5.867, 3.228, 22.723], [2.521, 0.932, 17.47], [6.115, 4.713, 18.425], [7.265, 9.602, 17.402], [4.119, 5.996, 20.966], [2.368, 8.483, 22.736], [2.397, 0.446, 13.07], [9.05, 5.255, 16.099], [5.927, 7.67, 19.077], [6.737, 6.465, 13.078], [3.921, 2.37, 16.838], [9.072, 0.59, 17.071], [7.823, 8.284, 18.697], [6.589, 9.14, 13.035], [6.802, 5.145, 15.624], [6.281, 0.296, 12.115], [10.324, 10.082, 12.542], [1.304, 6.192, 10.49], [2.209, 4.433, 18.432], [4.372, 7.756, 17.014]]}, "run_times": ["melt and quench of 2 cells with the learned potential PET-MAD, 64 runs (158 atoms): 1,996 to 6,061 s each on 4 vCPUs (AMD EPYC, Intel Xeon).", "r²SCAN relaxation, 128 runs (158 atoms): 222 to 3,724 s each on 16 vCPUs (AMD EPYC, Intel Xeon).", "HSE06 single point, 4 runs (158 atoms): 370 to 707 s each on 16 vCPUs (AMD EPYC, Intel Xeon)."]}